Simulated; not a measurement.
{"formula": "BiGaO3", "space_group": "P4mm", "property": "band gap", "method": {"name": "HSE06, without phonons or spin–orbit coupling, but for the values that name the coupling", "program": "dft", "known_error": "In our tests on 56 compounds of Tl, Pb or Bi, HSE06 without spin–orbit coupling missed the measured gap by 0.5 eV on average, and was usually too wide."}, "notes": ["The change that spin–orbit coupling makes to the gap is from HSE06 made self-consistent with it.", "In our tests on 16 gaps under 4 eV, HSE06 with the coupling was 0.2 eV narrower than measured on average, and it can be 1 eV narrower in an ionic crystal."], "caution": "The crystal's structure or ground state is in some doubt; see the notes after the results.", "structure": {"cell": {"a": 3.675, "c": 4.746}, "sites": [["Bi", "1a", 0, 0, 0], ["Ga", "1b", 0.5, 0.5, 0.4394], ["O", "1b", 0.5, 0.5, 0.8218], ["O", "2c", 0.5, 0, 0.2947]], "relaxed_in": "r²SCAN", "starting_structure": "a calculated one from the Open Quantum Materials Database"}, "values": {"band_gap_eV": 2.96, "gap_type": "indirect", "valence_top_at": "X", "conduction_bottom_at": "Z", "least_direct_gap_eV": 3.81, "least_direct_gap_at": "X", "band_gap_with_spin_orbit_eV": 2.64, "least_direct_gap_with_spin_orbit_eV": 3.43}, "ground_state": {"method": "r²SCAN", "program": "dft", "energy_above_hull_meV_per_atom": 35, "band_gap_eV": 2.3, "band_gap_with_spin_orbit_eV": 2.0, "magnetic_order": "none"}, "notes_on_the_results": {"notes": ["The remaining notes are on the crystal's structure and ground state.", "Another structure of this formula, a measured one (COD 4002370) in space group Pcca, lies 19 meV per atom below the crystal."]}, "run_times": {"this_property": ["HSE06 single point with band energies, 2 runs (5 atoms): 6 s (64 k-points, bands at 1 k-point) and 10 s (180 k-points, bands at 2 k-points) on 16 vCPUs (AMD EPYC).", "HSE06+SOC single point with band energies (5 atoms, 64 k-points, bands at 1 k-point): 25 s on 16 vCPUs (AMD EPYC).", "Together these used 11 vCPU-minutes."]}}